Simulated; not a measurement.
{"material": "amorphous Si₀.₆La₀.₄O₁.₈ on Si", "family": "amorphous insulators on silicon, germanium and other cubic channels", "design": {"channel": "Si", "host": "Si", "guest": "La", "share": 0.4, "nitrogen": 0}, "what": "one periodic stack of amorphous Si₀.₆La₀.₄O₁.₈ and Si(001), with two interfaces", "formula": "La16O88Si112", "method": "A stack is periodic, with two abrupt interfaces on Si(001), and has no native oxide, interlayer, hydrogen or fixed charge. The insulator has just enough extra anions to take the electrons of the faces' cut bonds. The insulator was melted and quenched between the faces by the learned potential PET-MAD, with every mass set to 25 u, under restraints that keep the channel whole, its back bonds free of anions, the anions apart and the film unpolarised. Then r²SCAN relaxed it for up to about eight steps at one k-point, with the channel's inner planes held, and lined up the two sides by the potentials at their atoms. The insulator's edges are medians over 6 cells of the glass alone, which PET-MAD quenched and r²SCAN relaxed. They are from PBE0 with 1/ε∞ of exact exchange, in one snapshot of PET-MAD's zero-point and 300 K vibrations. The channel's edges are HSE06's at r²SCAN's lattice, with the valence edge raised as spin–orbit coupling raises r²SCAN's. The code is our DFT code, but for the channel's lattice and spin–orbit shift and the glass's ε∞, which are VASP's.", "check_against_measurements": {"summary": "This method failed its check, against internal photoemission from one group on 12 channels and photoemission from seven groups on silicon. Between channels, a change in the insulator's conduction edge over the channel's valence edge was 0.68 eV off (root mean square), where 0.5 was allowed and predicting no change gives 0.70. A change of insulator was 0.69 eV off for electrons, against 0.64, and 0.87 for holes, against 0.92. Without silica, both were about twice as far off as predicting no change. Against internal photoemission, the conduction edges of insulators other than silica lay 0.5 eV too low on silicon, on average, and 0.5 eV too high on germanium. Barriers for holes were 0.7 eV too high on average, and Al₂O₃'s and HfO₂'s on silicon 0.9 to 2.3 eV too high. Nine of the alloy channels weren't compared, SiGe among them. The channel's gap, which the barrier for electrons subtracts, is unchecked, as are the density, the permittivity and the bonds.", "properties": {}}, "caveats": ["The potential feels no long-range field, and it sets where the ions near the interface end up, and so the interface's dipole. Melting eight pairs again in r²SCAN moved their mean barriers by up to 0.7 eV, and the standard errors leave that out.", "A stack has a gap if r²SCAN gives it over 0.3 eV at its one k-point. The others are averaged in, and the mean is unsound if they are the majority.", "By our own rule, a cell is partly crystallised if its cations' strongest Bragg peak is over half a perfect crystal's. Glassy ones have 0.15 to 0.4 of it, and some lie between.", "The hybrid's gaps of these glasses can miss those of real films by about 2 eV either way. Silica's is 9.9 eV against a measured 8.9 (Afanas'ev and Stesmans, 2000)."], "against_photoemission": "This very pair wasn't compared. In the check's Si₀.₆Hf₀.₄O₂ on Si, the insulator's conduction edge over the channel's valence edge is 0.28 eV above one group's measured value, and the barrier for holes is 1.22 eV above one group's measured value. In the check's SiO₂ on Si, the insulator's conduction edge over the channel's valence edge is 0.11 eV below the median of 3 series of measurements (whose values span 0.2 eV), and the barrier for holes is 1.13 eV above the median of 5 series of measurements (whose values span 0.5 eV). This design may miss by another amount.", "this_stack": {"electron_barrier_ev": 3.578, "hole_barrier_ev": 2.659, "r2scan_gap_at_one_k_point_ev": 0.168}, "mean_of_all_stacks": {"electron_barrier_ev": 2.479, "hole_barrier_ev": 3.758, "percent_with_a_gap": 90.0}, "partly_crystallised": false, "strongest_bragg_peak_of_the_cations": 0.196, "mean_atom_of_the_channel_faces": {"bonds_to_insulator_anions": 2.062, "bonds_to_insulator_cations": 0.0, "bonds_along_the_face": 0.0, "share_with_under_four_bonds": 0.0}, "largest_force_left_ev_angstrom": 0.252, "quench_ps": 13.8, "structure_from_learned_potential": {"lattice_angstrom": [[10.88, 0.0, 0.0], [0.0, 10.88, 0.0], [0.0, 0.0, 31.725]], "sites_fractional": [["Si", 0.9675, 0.969, 0.4347], ["Si", 0.2713, 0.2692, 0.4328], ["Si", 0.9777, 0.4731, 0.4305], ["Si", 0.2623, 0.7892, 0.4371], ["Si", 0.4758, 0.9904, 0.4269], ["Si", 0.7635, 0.2757, 0.424], ["Si", 0.4826, 0.4707, 0.4237], ["Si", 0.7504, 0.7715, 0.4286], ["Si", 0.1263, 0.3729, 0.3881], ["Si", 0.3682, 0.1302, 0.3851], ["Si", 0.1188, 0.8763, 0.3887], ["Si", 0.3671, 0.631, 0.3918], ["Si", 0.6213, 0.3719, 0.3794], ["Si", 0.8745, 0.1203, 0.3887], ["Si", 0.6204, 0.8826, 0.3847], ["Si", 0.8689, 0.6234, 0.3897], ["Si", 0.0015, 0.2465, 0.3448], ["Si", 0.2439, 0.9997, 0.3439], ["Si", 0.9983, 0.7465, 0.3452], ["Si", 0.2485, 0.5035, 0.3453], ["Si", 0.4966, 0.2437, 0.3406], ["Si", 0.75, 0.0031, 0.343], ["Si", 0.496, 0.7475, 0.3448], ["Si", 0.7507, 0.5036, 0.3423], ["Si", 0.125, 0.125, 0.3001], ["Si", 0.375, 0.375, 0.3001], ["Si", 0.125, 0.625, 0.3001], ["Si", 0.375, 0.875, 0.3001], ["Si", 0.625, 0.125, 0.3001], ["Si", 0.875, 0.375, 0.3001], ["Si", 0.625, 0.625, 0.3001], ["Si", 0.875, 0.875, 0.3001], ["Si", 0.0, 0.0, 0.2572], ["Si", 0.25, 0.25, 0.2572], ["Si", 0.0, 0.5, 0.2572], ["Si", 0.25, 0.75, 0.2572], ["Si", 0.5, 0.0, 0.2572], ["Si", 0.75, 0.25, 0.2572], ["Si", 0.5, 0.5, 0.2572], ["Si", 0.75, 0.75, 0.2572], ["Si", 0.125, 0.375, 0.2143], ["Si", 0.375, 0.125, 0.2143], ["Si", 0.125, 0.875, 0.2143], ["Si", 0.375, 0.625, 0.2143], ["Si", 0.625, 0.375, 0.2143], ["Si", 0.875, 0.125, 0.2143], ["Si", 0.625, 0.875, 0.2143], ["Si", 0.875, 0.625, 0.2143], ["Si", 0.0, 0.25, 0.1715], ["Si", 0.25, 0.0, 0.1715], ["Si", 0.0, 0.75, 0.1715], ["Si", 0.25, 0.5, 0.1715], ["Si", 0.5, 0.25, 0.1715], ["Si", 0.75, 0.0, 0.1715], ["Si", 0.5, 0.75, 0.1715], ["Si", 0.75, 0.5, 0.1715], ["Si", 0.125, 0.125, 0.1286], ["Si", 0.375, 0.375, 0.1286], ["Si", 0.125, 0.625, 0.1286], ["Si", 0.375, 0.875, 0.1286], ["Si", 0.625, 0.125, 0.1286], ["Si", 0.875, 0.375, 0.1286], ["Si", 0.625, 0.625, 0.1286], ["Si", 0.875, 0.875, 0.1286], ["Si", 0.0017, 0.9946, 0.0861], ["Si", 0.2491, 0.2491, 0.0857], ["Si", 0.0027, 0.4968, 0.0861], ["Si", 0.25, 0.7538, 0.0835], ["Si", 0.5013, 0.994, 0.0847], ["Si", 0.7533, 0.25, 0.0865], ["Si", 0.5064, 0.498, 0.0861], ["Si", 0.7523, 0.7519, 0.0868], ["Si", 0.1265, 0.3767, 0.0417], ["Si", 0.372, 0.1194, 0.0434], ["Si", 0.1177, 0.8745, 0.0389], ["Si", 0.3897, 0.6325, 0.0443], ["Si", 0.6348, 0.3734, 0.0425], ["Si", 0.8771, 0.1219, 0.0456], ["Si", 0.634, 0.8728, 0.0413], ["Si", 0.8808, 0.6281, 0.0464], ["Si", 0.0134, 0.2274, 0.0033], ["Si", 0.2199, 0.0253, 0.9989], ["Si", 0.9933, 0.7411, 0.9965], ["Si", 0.2929, 0.4779, 0.0074], ["Si", 0.4953, 0.2558, 0.0039], ["Si", 0.7313, 0.0317, 0.001], ["Si", 0.539, 0.7213, 0.9977], ["Si", 0.746, 0.5211, 0.0039], ["La", 0.7474, 0.578, 0.8901], ["La", 0.7144, 0.779, 0.7251], ["O", 0.8639, 0.019, 0.7205], ["O", 0.4288, 0.0088, 0.7066], ["O", 0.1623, 0.6024, 0.8899], ["O", 0.0158, 0.0098, 0.48], ["O", 0.628, 0.6642, 0.8361], ["O", 0.6289, 0.9489, 0.6631], ["O", 0.3905, 0.3694, 0.0115], ["O", 0.1819, 0.0183, 0.549], ["Si", 0.0128, 0.045, 0.7152], ["Si", 0.8519, 0.8867, 0.9255], ["O", 0.9386, 0.638, 0.8572], ["Si", 0.9267, 0.3928, 0.9368], ["O", 0.34, 0.2163, 0.5977], ["O", 0.0939, 0.6281, 0.5453], ["Si", 0.5246, 0.3077, 0.9084], ["O", 0.4677, 0.2536, 0.9526], ["O", 0.1062, 0.4659, 0.8221], ["O", 0.1549, 0.8037, 0.6213], ["O", 0.9376, 0.4373, 0.5449], ["La", 0.7127, 0.3946, 0.7291], ["O", 0.2728, 0.9837, 0.9538], ["O", 0.511, 0.1281, 0.8132], ["O", 0.8503, 0.6276, 0.5875], ["O", 0.6752, 0.0807, 0.5292], ["O", 0.0111, 0.7102, 0.6836], ["Si", 0.7529, 0.0839, 0.5741], ["O", 0.9067, 0.7373, 0.7571], ["O", 0.7596, 0.5698, 0.5124], ["O", 0.1987, 0.7736, 0.4816], ["Si", 0.4226, 0.2659, 0.6357], ["O", 0.1321, 0.7114, 0.8188], ["O", 0.3124, 0.8029, 0.7185], ["O", 0.7147, 0.2095, 0.5983], ["O", 0.7626, 0.8255, 0.8899], ["O", 0.8828, 0.4016, 0.8894], ["La", 0.3485, 0.7165, 0.6434], ["O", 0.1168, 0.1312, 0.984], ["O", 0.8348, 0.4856, 0.9631], ["O", 0.6906, 0.2333, 0.4659], ["Si", 0.7708, 0.0836, 0.7546], ["O", 0.8967, 0.0797, 0.5636], ["O", 0.4466, 0.5346, 0.8027], ["O", 0.8721, 0.3682, 0.4406], ["O", 0.342, 0.5712, 0.6018], ["Si", 0.5969, 0.1644, 0.4969], ["O", 0.4959, 0.2432, 0.5212], ["O", 0.8618, 0.8626, 0.4444], ["La", 0.0609, 0.1754, 0.5259], ["O", 0.9324, 0.2601, 0.9603], ["O", 0.1075, 0.5788, 0.741], ["O", 0.1367, 0.9809, 0.8352], ["Si", 0.6296, 0.9345, 0.6093], ["O", 0.7712, 0.991, 0.9524], ["O", 0.6515, 0.381, 0.9113], ["O", 0.1699, 0.3915, 0.5332], ["O", 0.5153, 0.6114, 0.5279], ["Si", 0.1826, 0.0425, 0.7914], ["La", 0.2855, 0.6414, 0.7679], ["La", 0.0784, 0.8316, 0.541], ["O", 0.0538, 0.9537, 0.6774], ["O", 0.3778, 0.8863, 0.4425], ["La", 0.0663, 0.356, 0.757], ["O", 0.9145, 0.8304, 0.6219], ["O", 0.3781, 0.3757, 0.4435], ["O", 0.2742, 0.4072, 0.7479], ["Si", 0.0684, 0.4966, 0.5258], ["O", 0.7593, 0.9759, 0.7907], ["O", 0.5145, 0.8476, 0.7626], ["Si", 0.6721, 0.3429, 0.6145], ["O", 0.3216, 0.1461, 0.8693], ["O", 0.8872, 0.789, 0.9637], ["O", 0.04, 0.1873, 0.7116], ["O", 0.1929, 0.1895, 0.7918], ["O", 0.4942, 0.7877, 0.9557], ["O", 0.8962, 0.5086, 0.7261], ["O", 0.6451, 0.1031, 0.7265], ["Si", 0.5934, 0.5552, 0.802], ["La", 0.3803, 0.3174, 0.8081], ["O", 0.3867, 0.5646, 0.6995], ["O", 0.091, 0.6626, 0.9687], ["Si", 0.3905, 0.9081, 0.7417], ["La", 0.9695, 0.8484, 0.8247], ["Si", 0.08, 0.5934, 0.846], ["O", 0.9748, 0.9329, 0.9028], ["O", 0.4858, 0.9361, 0.5962], ["La", 0.3805, 0.0632, 0.5497], ["O", 0.6755, 0.4359, 0.8161], ["O", 0.6826, 0.7979, 0.5991], ["La", 0.3877, 0.4484, 0.551], ["O", 0.2801, 0.5213, 0.9581], ["O", 0.7099, 0.436, 0.5771], ["Si", 0.1507, 0.5605, 0.9375], ["O", 0.6163, 0.1252, 0.9929], ["O", 0.4695, 0.955, 0.874], ["O", 0.7551, 0.685, 0.6656], ["O", 0.0393, 0.5133, 0.4745], ["Si", 0.8152, 0.5168, 0.5559], ["O", 0.5645, 0.1632, 0.8904], ["O", 0.643, 0.6158, 0.9828], ["O", 0.0733, 0.9903, 0.7595], ["Si", 0.039, 0.8244, 0.652], ["Si", 0.6237, 0.6087, 0.4949], ["Si", 0.9773, 0.6346, 0.7273], ["La", 0.6081, 0.8727, 0.8299], ["Si", 0.3817, 0.4204, 0.7116], ["O", 0.6422, 0.5998, 0.7557], ["Si", 0.4561, 0.0985, 0.8587], ["O", 0.5179, 0.1669, 0.6565], ["O", 0.5002, 0.361, 0.735], ["O", 0.5833, 0.5068, 0.4593], ["Si", 0.8009, 0.7298, 0.6202], ["O", 0.2205, 0.2006, 0.4733], ["O", 0.807, 0.2181, 0.7719], ["La", 0.4811, 0.9939, 0.947], ["O", 0.6605, 0.7323, 0.4675], ["O", 0.4321, 0.3684, 0.8762], ["O", 0.5206, 0.3613, 0.6132], ["O", 0.9424, 0.1627, 0.8589], ["La", 0.7688, 0.25, 0.8501], ["O", 0.3105, 0.9733, 0.7786], ["O", 0.5194, 0.0573, 0.4707], ["O", 0.3434, 0.335, 0.6713], ["La", 0.1094, 0.1078, 0.8928], ["O", 0.0675, 0.4371, 0.9408], ["O", 0.7227, 0.3725, 0.6599], ["Si", 0.5562, 0.0605, 0.6884]]}, "structure_after_r2scan": {"lattice_angstrom": [[10.88, 0.0, 0.0], [0.0, 10.88, 0.0], [0.0, 0.0, 31.725]], "sites_fractional": [["Si", 0.9676, 0.9768, 0.4333], ["Si", 0.2789, 0.2673, 0.4348], ["Si", 0.9803, 0.4735, 0.4285], ["Si", 0.2603, 0.7899, 0.4371], ["Si", 0.48, 0.983, 0.4252], ["Si", 0.7669, 0.2755, 0.4239], ["Si", 0.4863, 0.4715, 0.4243], ["Si", 0.7561, 0.7736, 0.4294], ["Si", 0.1306, 0.3695, 0.3883], ["Si", 0.3716, 0.1288, 0.3855], ["Si", 0.1186, 0.8789, 0.3877], ["Si", 0.3673, 0.6304, 0.3915], ["Si", 0.6231, 0.3713, 0.3793], ["Si", 0.8741, 0.1218, 0.3861], ["Si", 0.6235, 0.8768, 0.3834], ["Si", 0.8712, 0.6251, 0.389], ["Si", 0.0035, 0.2475, 0.3446], ["Si", 0.2456, 0.0006, 0.3442], ["Si", 0.9992, 0.7478, 0.345], ["Si", 0.2495, 0.5021, 0.3456], ["Si", 0.4971, 0.244, 0.3411], ["Si", 0.7493, 0.0018, 0.3425], ["Si", 0.4957, 0.7455, 0.3446], ["Si", 0.7516, 0.5042, 0.3427], ["Si", 0.125, 0.125, 0.3001], ["Si", 0.375, 0.375, 0.3001], ["Si", 0.125, 0.625, 0.3001], ["Si", 0.375, 0.875, 0.3001], ["Si", 0.625, 0.125, 0.3001], ["Si", 0.875, 0.375, 0.3001], ["Si", 0.625, 0.625, 0.3001], ["Si", 0.875, 0.875, 0.3001], ["Si", 0.0, 0.0, 0.2572], ["Si", 0.25, 0.25, 0.2572], ["Si", 0.0, 0.5, 0.2572], ["Si", 0.25, 0.75, 0.2572], ["Si", 0.5, 0.0, 0.2572], ["Si", 0.75, 0.25, 0.2572], ["Si", 0.5, 0.5, 0.2572], ["Si", 0.75, 0.75, 0.2572], ["Si", 0.125, 0.375, 0.2143], ["Si", 0.375, 0.125, 0.2143], ["Si", 0.125, 0.875, 0.2143], ["Si", 0.375, 0.625, 0.2143], ["Si", 0.625, 0.375, 0.2143], ["Si", 0.875, 0.125, 0.2143], ["Si", 0.625, 0.875, 0.2143], ["Si", 0.875, 0.625, 0.2143], ["Si", 0.0, 0.25, 0.1715], ["Si", 0.25, 0.0, 0.1715], ["Si", 0.0, 0.75, 0.1715], ["Si", 0.25, 0.5, 0.1715], ["Si", 0.5, 0.25, 0.1715], ["Si", 0.75, 0.0, 0.1715], ["Si", 0.5, 0.75, 0.1715], ["Si", 0.75, 0.5, 0.1715], ["Si", 0.125, 0.125, 0.1286], ["Si", 0.375, 0.375, 0.1286], ["Si", 0.125, 0.625, 0.1286], ["Si", 0.375, 0.875, 0.1286], ["Si", 0.625, 0.125, 0.1286], ["Si", 0.875, 0.375, 0.1286], ["Si", 0.625, 0.625, 0.1286], ["Si", 0.875, 0.875, 0.1286], ["Si", 0.0012, 0.9953, 0.086], ["Si", 0.2488, 0.2488, 0.0855], ["Si", 0.0019, 0.4972, 0.0863], ["Si", 0.248, 0.7546, 0.0837], ["Si", 0.5016, 0.9941, 0.0847], ["Si", 0.7532, 0.2491, 0.0864], ["Si", 0.5051, 0.4984, 0.0861], ["Si", 0.7547, 0.7495, 0.0867], ["Si", 0.1241, 0.3767, 0.0419], ["Si", 0.3717, 0.1186, 0.0428], ["Si", 0.1169, 0.8761, 0.0383], ["Si", 0.3848, 0.6322, 0.0448], ["Si", 0.6349, 0.3736, 0.0426], ["Si", 0.8745, 0.1193, 0.045], ["Si", 0.6354, 0.8715, 0.0423], ["Si", 0.8808, 0.6248, 0.0448], ["Si", 0.0101, 0.2285, 0.0039], ["Si", 0.2177, 0.0278, 0.9975], ["Si", 0.9943, 0.7409, 0.9959], ["Si", 0.2904, 0.4762, 0.0076], ["Si", 0.4952, 0.2563, 0.0045], ["Si", 0.7319, 0.0246, 0.9997], ["Si", 0.5332, 0.7247, 0.0], ["Si", 0.7401, 0.5224, 0.0022], ["La", 0.7545, 0.5672, 0.8792], ["La", 0.7144, 0.7641, 0.7232], ["O", 0.8678, 0.0057, 0.7111], ["O", 0.4331, 0.9915, 0.7019], ["O", 0.1655, 0.6024, 0.8896], ["O", 0.0158, 0.032, 0.4762], ["O", 0.6432, 0.6623, 0.8235], ["O", 0.628, 0.9203, 0.6575], ["O", 0.3897, 0.3693, 0.0121], ["O", 0.1866, 0.0118, 0.546], ["Si", 0.0164, 0.024, 0.7054], ["Si", 0.8489, 0.874, 0.924], ["O", 0.9546, 0.6204, 0.848], ["Si", 0.9177, 0.3925, 0.9359], ["O", 0.3424, 0.2017, 0.5895], ["O", 0.0694, 0.628, 0.5435], ["Si", 0.5152, 0.3145, 0.9075], ["O", 0.4747, 0.2567, 0.9532], ["O", 0.1452, 0.4572, 0.8222], ["O", 0.1659, 0.7893, 0.6136], ["O", 0.9473, 0.4162, 0.5381], ["La", 0.7253, 0.3747, 0.718], ["O", 0.2688, 0.993, 0.9514], ["O", 0.5534, 0.0932, 0.8123], ["O", 0.8415, 0.5742, 0.5911], ["O", 0.6973, 0.0583, 0.5245], ["O", 0.0369, 0.682, 0.6765], ["Si", 0.7673, 0.0475, 0.5707], ["O", 0.9164, 0.715, 0.7487], ["O", 0.7696, 0.5632, 0.5112], ["O", 0.1944, 0.7746, 0.4809], ["Si", 0.4272, 0.2442, 0.6281], ["O", 0.1521, 0.7013, 0.8142], ["O", 0.3112, 0.7903, 0.7133], ["O", 0.7302, 0.1711, 0.5966], ["O", 0.7617, 0.8104, 0.8884], ["O", 0.882, 0.3867, 0.8876], ["La", 0.3557, 0.6944, 0.636], ["O", 0.1129, 0.1328, 0.9844], ["O", 0.8177, 0.4839, 0.9594], ["O", 0.701, 0.2275, 0.466], ["Si", 0.775, 0.0639, 0.7465], ["O", 0.9124, 0.0335, 0.5619], ["O", 0.4607, 0.5142, 0.7979], ["O", 0.8743, 0.3703, 0.439], ["O", 0.3461, 0.5441, 0.5959], ["Si", 0.6133, 0.1464, 0.4958], ["O", 0.5098, 0.2188, 0.5207], ["O", 0.8657, 0.868, 0.4442], ["La", 0.0743, 0.1766, 0.5285], ["O", 0.9285, 0.2636, 0.9616], ["O", 0.1155, 0.5599, 0.7392], ["O", 0.1288, 0.9719, 0.8279], ["Si", 0.6364, 0.9006, 0.6039], ["O", 0.7685, 0.9803, 0.9509], ["O", 0.6399, 0.3907, 0.9045], ["O", 0.1812, 0.4003, 0.5282], ["O", 0.5253, 0.606, 0.5277], ["Si", 0.1772, 0.0338, 0.7842], ["La", 0.3016, 0.6244, 0.7599], ["La", 0.0653, 0.8353, 0.5416], ["O", 0.0536, 0.9282, 0.6688], ["O", 0.3786, 0.8837, 0.4418], ["La", 0.081, 0.334, 0.7391], ["O", 0.9269, 0.7902, 0.6137], ["O", 0.3843, 0.3761, 0.445], ["O", 0.2913, 0.3859, 0.7411], ["Si", 0.0711, 0.4968, 0.5223], ["O", 0.7655, 0.9485, 0.7802], ["O", 0.5052, 0.8284, 0.7605], ["Si", 0.6843, 0.3102, 0.6058], ["O", 0.3255, 0.1431, 0.8539], ["O", 0.8842, 0.7805, 0.9635], ["O", 0.0502, 0.1644, 0.6982], ["O", 0.173, 0.1815, 0.7849], ["O", 0.4829, 0.794, 0.9594], ["O", 0.9152, 0.4829, 0.7156], ["O", 0.6501, 0.0839, 0.7179], ["Si", 0.6061, 0.5419, 0.7943], ["La", 0.3252, 0.3388, 0.8184], ["O", 0.3892, 0.5467, 0.6917], ["O", 0.1002, 0.6741, 0.9679], ["Si", 0.3881, 0.8954, 0.7374], ["La", 0.9758, 0.8256, 0.8146], ["Si", 0.1012, 0.5869, 0.8427], ["O", 0.9747, 0.9178, 0.9026], ["O", 0.4942, 0.9024, 0.5887], ["La", 0.3886, 0.0398, 0.5449], ["O", 0.6959, 0.4342, 0.8131], ["O", 0.6909, 0.7623, 0.5964], ["La", 0.4014, 0.4283, 0.5448], ["O", 0.274, 0.5143, 0.9583], ["O", 0.7182, 0.3843, 0.5624], ["Si", 0.1482, 0.5638, 0.9375], ["O", 0.6176, 0.1188, 0.9924], ["O", 0.4707, 0.956, 0.8735], ["O", 0.7747, 0.6693, 0.666], ["O", 0.0457, 0.5182, 0.4708], ["Si", 0.82, 0.4859, 0.5513], ["O", 0.5511, 0.1756, 0.8865], ["O", 0.6339, 0.6178, 0.9853], ["O", 0.0749, 0.975, 0.7508], ["Si", 0.0496, 0.7973, 0.6448], ["Si", 0.6337, 0.6061, 0.4951], ["Si", 0.9892, 0.6125, 0.7198], ["La", 0.6086, 0.873, 0.8265], ["Si", 0.3935, 0.4003, 0.7031], ["O", 0.6491, 0.5744, 0.7464], ["Si", 0.4636, 0.0945, 0.8525], ["O", 0.5161, 0.1366, 0.6471], ["O", 0.5225, 0.3479, 0.7185], ["O", 0.5906, 0.5078, 0.4581], ["Si", 0.8089, 0.6947, 0.618], ["O", 0.2372, 0.1965, 0.4761], ["O", 0.8105, 0.197, 0.7651], ["La", 0.4793, 0.9968, 0.9449], ["O", 0.6701, 0.7324, 0.4688], ["O", 0.404, 0.374, 0.8826], ["O", 0.5332, 0.3328, 0.6065], ["O", 0.9237, 0.14, 0.8587], ["La", 0.7574, 0.2376, 0.8438], ["O", 0.3091, 0.9717, 0.7723], ["O", 0.5361, 0.0434, 0.4677], ["O", 0.3472, 0.3152, 0.6631], ["La", 0.0955, 0.0871, 0.8882], ["O", 0.0519, 0.4519, 0.9422], ["O", 0.7431, 0.3572, 0.6481], ["Si", 0.5584, 0.0374, 0.6811]]}, "definitions": "The barrier for holes is the channel's valence edge less the insulator's, and that for electrons is the insulator's conduction edge less the channel's. By our own rule, the glass's valence edge passes over one filled level for every 20 anions, which in oxides usually puts it 0.2 to 0.7 eV under the highest, and with nitrogen can put it further. Its conduction edge passes over up to as many empty levels that are spread over fewer than ten atoms.", "run_times": ["r²SCAN and HSE06 on the channel's crystal in our DFT code (8 atoms): 26 s on 16 vCPUs (Intel Xeon).", "melt, quench and vibrations of the glass with PET-MAD, 6 runs (112 atoms): 1,949 to 2,708 s each on 4 vCPUs (AMD EPYC).", "r²SCAN relaxation of the glass in our DFT code, 6 runs (112 atoms): 209 to 543 s each on 16 vCPUs (AMD EPYC).", "levels of the glass in our DFT code, once with HSE06 and twice with dielectric-dependent PBE0, 6 runs (112 atoms): 307 to 638 s each on 16 vCPUs (AMD EPYC).", "melt and quench of the insulator on the channel with PET-MAD, 10 runs (216 atoms): 477 to 1,360 s each on 16 vCPUs (AMD EPYC, Intel Xeon).", "r²SCAN relaxation of the stack in our DFT code, 10 runs (216 atoms): 111 to 256 s each on 16 vCPUs (AMD EPYC, Intel Xeon)."]}